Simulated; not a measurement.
{"formula": "WO3", "space_group": "R-3c", "property": "large polarons", "method": {"name": "r²SCAN, by Fröhlich's model and Feynman's solution of it, from the band masses, the Born charges and the vibrations at Γ", "program": "dft", "known_error": "In our tests on six simple semiconductors and halides, the electrons' coupling lay within 20% of the value that follows from measurements in five (listed by Devreese, arXiv:cond-mat/0004497) and was half of it in CuCl (whose measured phonon we took from memory), and holes, edges of d or f bands and compounds of Pb, Bi or Po weren't tested."}, "notes": ["Spin–orbit coupling is left out. Where an edge is made of the levels of W, other than s levels, it can change that carrier's mass severalfold, and the other values change with the mass.", "Masses are in electron masses, at the polar phonons' energy from each band edge, and α is the Fröhlich coupling. The model leaves out short-range forces, which can trap a carrier whatever its α.", "Here k is in the reciprocal vectors of the cell that is given.", "The remaining notes are on the crystal's structure and ground state.", "The gap in r²SCAN is typically 20 to 30% too narrow, by our tests.", "With spin–orbit coupling a gap in r²SCAN is usually too narrow, so it needn't be nearer the real one than the gap without."], "caution": "Some of these results are doubtful; see the notes after them.", "values": {"electron_frohlich_coupling": null, "electron_polaron_binding_meV": null, "electron_polaron_mass_m_e": null, "hole_frohlich_coupling": null, "hole_polaron_binding_meV": null, "hole_polaron_mass_m_e": null, "mean_longitudinal_polar_phonon_meV": null}, "structure": {"cell": {"a": 5.245, "c": 13.153}, "sites": [["W", "6b", 0, 0, 0], ["O", "18e", 0.4353, 0, 0.25]], "relaxed_in": "r²SCAN", "starting_structure": "a calculated one from the Open Quantum Materials Database"}, "ground_state": {"method": "r²SCAN", "program": "dft", "energy_above_hull_meV_per_atom": 40, "magnetic_order": "none"}, "notes_on_the_results": {"notes": ["A vibration at Γ is imaginary, at 287i cm⁻¹, so the crystal would distort. That vibration's kinetic energy is 79% O and 21% W.", "ε∞ is 7.91. What follows is for the undistorted crystal, and leaves out any vibration that stays imaginary with the long wave's own field. By the others, 1/ε∞ − 1/ε₀, as a mean over directions, is 0.153, which is over 1/ε∞, as it can be only in an unstable crystal. The longitudinal polar modes that screen most lie between 39 and 113 meV. Of all this, only ε∞ counts as a value.", "Electrons, at the zone-boundary point k = (0, 0.5, 1): the conductivity mass is 0.32, and α uses ⟨√m⟩² = 0.41. Summed over the polar modes, α is 1.27, and with a mean phonon of 85 meV the length √(ħ/2mω) is 10.5 Å. The polaron is bound by 109 meV, and its mass is 0.44. With the band's anisotropy, the coupling is taken to add to the polaron's mass as α = 1.79 would in a round band. By direction and band, the masses run from about 0.19 to 4.5 or more, so one mass stands for them only roughly. None of these numbers for the electrons counts as a value, since the crystal would distort, and since in r²SCAN another valley at Γ, or a flat stretch of the band, lies within 0.05 eV of their edge, and the model leaves that out.", "Holes, at the zone-boundary point k = (0, 0.5, 1): their bands are flat in some direction, so they have no mass, and the model doesn't apply.", "With so narrow a calculated gap, ε∞ and a light band's mass can be far off, and the polarons' values with them.", "The remaining notes are on the crystal's structure and ground state.", "The crystal lies 40 meV per atom above another structure of this formula, a measured one (COD 2106293) in space group P-1."]}, "run_times": {"this_property": ["r²SCAN DFPT Γ-point phonons, permittivity and Born charges with their ground state (8 atoms, 6×6×6 k-mesh, 8×8×8 k-mesh for the density and further k-points of its own for the field's response): 49 s on 16 vCPUs (AMD EPYC).", "r²SCAN single point with band energies, 3 runs (8 atoms, 108 k-points): from 5 s (bands at 3 k-points) to 9 s (bands at 98 k-points) on 4 vCPUs (AMD EPYC), summing to 19 s.", "Together these used 14 vCPU-minutes."]}}